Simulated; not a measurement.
{"material": "amorphous Ga₂₃Ge₈Te₄₈Se₂₁", "family": "selector and phase-change alloys", "design": {"base": "Te", "second": "Ge", "second_percent": 8, "third": "Ga", "third_percent": 23, "fourth": "Se", "fourth_percent": 21}, "nominal_atomic_percent": {"Ga": 23.0, "Ge": 8.0, "Se": 21.0, "Te": 48.0}, "method": "One cell of this glass, which learned potentials quenched from the melt and DFT then relaxed. One cell's values scatter about the glass's. The melts were cooled under a load, which was chosen to bring six trial glasses near their measured densities. So fast a quench leaves more disorder than a real glass has, and the composition may really crystallise or unmix. VASP then calculated the cells in r²SCAN+rVV10 at one k-point, without spin. A cell counts as relaxed if no force is over 0.15 eV/Å. A learned potential proposes how the ions follow a strain or a field, and directions in which it slides are pinned. That can leave one cell's modulus a fifth too high. The moduli are Voigt's averages, an upper bound. Neighbours are counted within 0.4 Å of the sum of their covalent radii but not across four-membered rings, and their means are over the atoms. The mean bond length averages each kind of bond's median. The formation energy is from the elements' crystals and molecules, whose runs had their own cutoff and k-meshes, with no correction. The electrons' responses are plain r²SCAN's. The spectrum is of independent electrons on a finer mesh, with the empty bands raised by HSE06's shift. Tauc's line is fitted where α is 100,000 to 400,000 per cm. The index is at 1550 nm, from that spectrum alone. The index leaves out the defects' absorption, below the Tauc gap or under 0.25 eV in r²SCAN. A nearly gapless cell's index can be a fifth from the others'.", "check_against_measurements": {"summary": "Against measurements on chalcogenide films and glasses, this method's mean error, and its root-mean-square error in a change, were: density 3% low and 4% (32 cases, and 1 with no value); Young's modulus 14% low and 20% (32 cases); index 7% high and 11% (18 cases); dielectric constant κ 4% high and 24% (8 cases, and 2 with no value); Tauc gap 22% low and 29% (27 cases). Over amorphous materials of all sorts, they were 1% high and 2% for 50 bond lengths, and 1% high and 13% for 53 coordination numbers. Between like materials the Tauc gap did no better than predicting no change. There were too few cases to judge dielectric constant κ. No formation energy or thermal conductivity was compared.", "properties": {"density": {"bar": "met", "least_change_taken_as_resolved": "10%"}, "Young's modulus": {"bar": "missed, with an error in a change of 20%, against a bar of 13% and 44% for predicting no change", "least_change_taken_as_resolved": "22%"}, "refractive index": {"bar": "missed, with an error in a change of 11%, against a bar of 3.5% and 22% for predicting no change", "least_change_taken_as_resolved": "13%"}, "mean bond length": {"bar": "missed, with an error in a change of 2.7% among films, against a bar of 2% and 22% for predicting no change", "least_change_taken_as_resolved": "4%"}, "mean coordination number": {"bar": "missed, with an error in a change of 13% (15% among films), against a bar of 10% and 69% for predicting no change", "least_change_taken_as_resolved": "17%"}}, "failed": {"Tauc gap, between like materials": "an error in a change of 29%, against a bar of 9% and 24% for predicting no change"}}, "atoms_in_the_cell": {"Ga": 22, "Ge": 8, "Se": 21, "Te": 47}, "density_g_per_cm3": 5.156, "youngs_modulus_gpa": 21.818, "mean_coordination": 2.918, "mean_bond_length_angstrom": 2.607, "formation_energy_ev_per_atom": -0.24, "bulk_modulus_gpa": 17.774, "shear_modulus_gpa": 8.421, "failures": [], "structure_from_the_learned_potential": {"cubic_cell_side_angstrom": 14.65, "positions_angstrom": {"Ga": [[6.637, 9.852, 2.346], [2.696, 2.356, 6.14], [4.414, 5.878, 6.185], [4.199, 1.312, 3.618], [11.102, 14.167, 13.202], [11.275, 10.498, 6.149], [1.988, 5.323, 10.085], [2.315, 14.603, 10.018], [3.693, 7.523, 2.849], [13.952, 9.731, 13.365], [6.663, 11.126, 13.419], [12.228, 0.788, 9.865], [13.369, 12.848, 1.161], [3.887, 3.878, 0.751], [8.055, 11.82, 5.572], [5.44, 12.36, 10.698], [5.142, 13.398, 7.552], [2.439, 11.521, 8.28], [6.775, 1.484, 1.337], [5.999, 13.03, 2.749], [6.501, 3.164, 13.112], [1.379, 4.33, 3.82]], "Ge": [[9.988, 8.29, 13.942], [11.105, 1.988, 6.094], [12.68, 1.859, 0.94], [9.431, 6.407, 10.531], [13.714, 7.226, 10.608], [10.136, 6.56, 6.402], [5.228, 4.742, 9.45], [0.673, 9.818, 2.239]], "Se": [[1.788, 1.922, 3.854], [4.657, 8.998, 1.216], [4.444, 11.336, 12.598], [11.154, 12.542, 0.322], [14.404, 0.363, 1.521], [5.42, 3.136, 2.498], [4.932, 1.678, 5.889], [1.514, 12.412, 10.261], [12.388, 3.792, 6.999], [6.015, 11.123, 4.37], [7.529, 0.137, 3.136], [7.298, 13.834, 6.676], [3.827, 13.875, 2.508], [10.753, 5.038, 8.226], [8.197, 8.063, 2.601], [3.291, 3.416, 9.335], [4.949, 11.136, 8.629], [12.132, 1.712, 13.327], [7.359, 11.765, 1.004], [6.26, 4.865, 7.351], [2.196, 4.754, 6.113]], "Te": [[0.691, 9.081, 11.302], [8.706, 2.849, 5.601], [13.385, 5.399, 12.443], [7.295, 3.746, 10.674], [9.545, 5.073, 4.312], [14.269, 2.382, 9.487], [11.417, 8.421, 10.095], [8.654, 2.669, 14.594], [0.285, 12.121, 13.797], [1.056, 1.47, 11.716], [8.991, 10.368, 7.666], [5.67, 6.505, 4.071], [10.596, 8.693, 1.795], [1.239, 0.587, 7.571], [10.117, 5.874, 13.058], [13.281, 4.382, 1.134], [7.971, 7.805, 7.309], [1.487, 5.179, 12.613], [13.912, 11.625, 3.396], [8.482, 0.005, 12.906], [0.607, 9.748, 7.505], [2.874, 13.153, 6.229], [5.108, 5.256, 13.599], [2.413, 10.8, 0.523], [8.674, 1.243, 9.025], [13.762, 8.214, 0.81], [2.805, 1.65, 14.531], [7.605, 8.335, 10.758], [5.328, 0.798, 13.789], [2.188, 5.62, 1.68], [13.234, 11.658, 7.526], [12.664, 0.863, 4.346], [10.483, 2.591, 10.658], [0.102, 6.157, 8.507], [13.45, 4.724, 3.826], [12.254, 13.187, 11.081], [12.027, 8.059, 5.508], [10.817, 14.589, 7.717], [10.255, 11.978, 4.252], [4.943, 0.191, 9.829], [11.322, 10.071, 12.439], [1.775, 8.616, 4.244], [3.883, 8.052, 7.542], [4.057, 7.086, 10.121], [8.046, 12.176, 11.4], [7.361, 8.498, 13.533], [10.69, 1.231, 2.471]]}}, "structure_relaxed_by_dft": {"cubic_cell_side_angstrom": 14.654, "positions_angstrom": {"Ga": [[6.637, 9.802, 2.314], [2.604, 2.433, 6.047], [4.349, 5.935, 6.247], [4.191, 1.339, 3.603], [11.546, 14.12, 13.21], [11.22, 10.592, 6.189], [1.918, 5.113, 9.892], [2.223, 0.144, 9.866], [3.662, 7.447, 2.841], [14.124, 9.716, 13.555], [6.746, 11.134, 13.326], [11.988, 0.451, 9.678], [13.692, 12.918, 1.172], [3.959, 3.88, 0.752], [7.966, 11.877, 5.486], [5.411, 12.447, 10.567], [5.033, 13.541, 7.421], [2.378, 11.595, 8.321], [6.84, 1.507, 1.335], [5.972, 13.027, 2.717], [6.605, 3.216, 13.142], [1.335, 4.375, 3.723]], "Ge": [[10.136, 8.516, 14.042], [11.116, 1.663, 6.03], [12.666, 1.892, 1.014], [9.871, 7.101, 10.482], [13.813, 7.154, 10.67], [9.914, 6.667, 6.874], [5.227, 4.691, 9.461], [0.838, 9.892, 2.35]], "Se": [[1.782, 1.969, 3.755], [4.73, 8.827, 1.154], [4.549, 11.309, 12.462], [11.407, 12.467, 0.299], [14.566, 0.532, 1.237], [5.489, 3.137, 2.512], [4.846, 1.751, 5.907], [1.684, 12.551, 10.37], [12.217, 3.43, 7.108], [5.952, 11.095, 4.303], [7.615, 0.045, 3.023], [7.148, 13.945, 6.431], [3.819, 13.893, 2.519], [10.351, 5.396, 8.892], [8.203, 8.05, 2.698], [3.322, 3.321, 9.121], [4.944, 11.244, 8.473], [12.173, 1.79, 13.34], [7.333, 11.745, 0.955], [6.274, 5.012, 7.393], [2.136, 4.828, 6.037]], "Te": [[0.978, 8.649, 11.712], [8.771, 2.647, 5.225], [13.143, 5.218, 12.373], [7.332, 3.809, 10.682], [9.652, 5.156, 4.746], [13.618, 2.455, 9.22], [11.836, 8.848, 10.072], [8.734, 2.785, 0.026], [0.541, 12.087, 13.832], [0.587, 1.401, 11.591], [8.875, 10.588, 7.679], [5.635, 6.493, 4.132], [10.545, 8.786, 1.939], [1.058, 0.652, 7.436], [10.274, 6.092, 12.858], [13.022, 4.463, 1.254], [7.673, 8.07, 7.396], [1.216, 4.141, 12.276], [14.142, 11.801, 3.465], [8.767, 0.016, 12.933], [0.478, 9.841, 7.738], [2.671, 13.25, 6.22], [5.229, 5.307, 13.659], [2.634, 10.632, 0.541], [8.415, 1.48, 8.836], [13.804, 8.309, 1.037], [2.94, 1.675, 14.439], [7.534, 8.264, 10.505], [5.439, 0.833, 13.736], [2.17, 5.602, 1.56], [13.211, 11.878, 7.388], [12.776, 0.567, 4.354], [10.024, 1.853, 11.018], [0.015, 6.102, 8.463], [13.437, 4.77, 3.934], [12.869, 13.218, 11.164], [11.9, 8.05, 5.964], [10.438, 14.325, 7.708], [10.19, 11.929, 4.188], [4.874, 0.283, 9.739], [11.548, 10.406, 12.727], [1.935, 8.665, 4.329], [3.691, 8.006, 7.76], [3.93, 6.907, 10.298], [8.115, 12.332, 11.266], [7.54, 8.56, 13.472], [10.857, 0.67, 2.387]]}}, "run_times": ["melt and quench on a learned NEP in LAMMPS, and an anneal on PET-MAD-S 1.6, 6 runs (98 to 102 atoms): 1,112 to 1,339 s each on 4 vCPUs (AMD EPYC).", "r²SCAN+rVV10 relaxation in VASP, 6 runs (98 to 102 atoms): 444 to 1,373 s each on 16 vCPUs (AMD EPYC, Intel Xeon).", "r²SCAN response to a field in VASP, 3 runs (98 to 102 atoms): 1,761 to 3,009 s each on 16 vCPUs (AMD EPYC, Intel Xeon).", "r²SCAN+rVV10 force constants in VASP, 3 runs (98 to 102 atoms): 618 to 972 s each on 16 vCPUs (AMD EPYC, Intel Xeon).", "r²SCAN+rVV10 elastic constants in VASP, 6 runs (98 to 102 atoms): 760 to 1,311 s each on 16 vCPUs (AMD EPYC, Intel Xeon).", "HSE06 levels in VASP, 4 runs (98 to 102 atoms): 152 to 315 s each on 16 vCPUs (AMD EPYC, Intel Xeon).", "r²SCAN optical spectrum in VASP, 4 runs (98 to 102 atoms): 571 to 1,004 s each on 16 vCPUs (AMD EPYC).", "r²SCAN response to a field in VASP, with no result: 140 s on 16 vCPUs (AMD EPYC)."]}